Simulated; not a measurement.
{"formula": "CsK2Cu2F7", "space_group": "I4/mmm", "property": "orbital make-up of the electronic states", "method": {"name": "r²SCAN+U (U = 3 eV on Cu), with Löwdin's projections of the states", "program": "our DFT code", "known_error": "In our tests on eleven compounds of Cr to Ni, VASP's U, which acts on other orbitals than our DFT code's, gave the d states 1 to 9 points more of the valence edge, in one made the lowest empty state another band's, and moved the d states' centre up by up to 0.4 eV and the anion's p down by up to 0.6 in the five where those were compared, while another choice of orbitals often changes a share by 10 to 60% of itself."}, "notes": ["Our DFT code projects the states on free atoms' orbitals, made orthogonal by Löwdin's method, and our own script averages over energy, so counts and shares are approximate.", "A shell's centre is the mean energy of the middle 80% of its filled states, over all its element's atoms, and its marks are the means around their 10% and 90% points. Its count includes its share of the bonds, so a formally empty shell has one too.", "What a shell has below the lowest energy that is counted, as in the 2s bands of N, O and F, is left out, so its count can be short.", "Energies are from the valence-band top, and states are counted down to −12 eV, or −17 for Cs 5p and K 3p. A shell may have gaps between its marks, so its centre is a mean and needn't be a level. Weight in a distant band can pull a mark far out, and the centre too.", "The U lowers the filled states of the shell that it acts on and raises the empty ones, so these figures depend on its size.", "The shares of the highest filled and the lowest empty state are means over any states that are degenerate with them. Those within 0.3 eV can differ, since a flatter band nearby can outweigh that state.", "The rest of the states lies in shells that aren't named, such as most elements' outer s, or in no orbital, as between the atoms. Most metals' empty p shells aren't projected on, so their neighbours' counts and shares take in part of that weight.", "The empty d shell of Cs isn't projected on, so the other atoms' shares take in part of that weight.", "These states are calculated without spin–orbit coupling, which would split Cs 5p.", "The remaining notes are on the crystal's structure and ground state.", "In our tests on five chlorides and bromides, the gap in r²SCAN with a U was up to 1.5 eV too narrow. We have tested no fluoride, whose gap may be several eV too narrow.", "r²SCAN+U can choose the wrong magnetic order, or give one to a crystal that really has none."], "caution": "The crystal's structure or ground state is in some doubt; see the notes after the results.", "values": {"filled_shells": {"Cs 5p": {"electrons_per_atom": 5.9, "centre_eV": -5.51, "lower_mark_eV": -6.3, "upper_mark_eV": -2.8}, "K 3p": {"electrons_per_atom": 6.0, "centre_eV": -11.33, "lower_mark_eV": -11.4, "upper_mark_eV": -11.3}, "Cu 3d": {"electrons_per_atom": 9.1, "centre_eV": -3.55, "lower_mark_eV": -5.5, "upper_mark_eV": -1.5}, "F 2p": {"electrons_per_atom": 5.8, "centre_eV": -2.89, "lower_mark_eV": -5.1, "upper_mark_eV": -1.8}}, "shares_within_0.3_eV_of_the_valence_band_top_percent": {"F 2p": 52, "Cu 3d": 47, "the rest": 1}, "shares_within_0.3_eV_of_the_conduction_band_bottom_percent": {"Cu 3d": 79, "F 2p": 17, "the rest": 4}, "shares_of_the_highest_filled_state_percent": {"F 2p": 54, "Cu 3d": 46, "the rest": 1}, "shares_of_the_lowest_empty_state_percent": {"Cu 3d": 81, "F 2p": 12, "the rest": 7}}, "structure": {"cell": {"a": 4.236, "c": 20.488}, "sites": [["Cs", "2a", 0, 0, 0], ["K", "4e", 0, 0, 0.1828], ["Cu", "4e", 0, 0, 0.4018], ["F", "2b", 0, 0, 0.5], ["F", "4e", 0, 0, 0.3102], ["F", "8g", 0, 0.5, 0.1015]], "relaxed_in": "r²SCAN+U (U = 3 eV on Cu)", "starting_structure": "a calculated one from the Alexandria database"}, "ground_state": {"method": "r²SCAN+U", "program": "our DFT code", "energy_above_hull_meV_per_atom": 51, "magnetic_order": "antiferromagnetic"}, "notes_on_the_results": {"notes": ["The highest energy at which Cs 5p holds most of the states is −5.65 eV, with no empty range between that and the next filled states. The highest energy at which K 3p holds most of the states is −11.20 eV, and the next band begins 4.50 eV above that.", "The remaining notes are on the crystal's structure and ground state.", "In rougher runs, whose k-points may differ, another magnetic order lies only 2.8 meV per Cu above the one that is given, and has a gap in r²SCAN+U that is about 0.4 eV narrower.", "The electrons with a U may settle in several states, and this is the lowest that a search found in this cell."]}, "run_times": {"this_property": ["Our DFT code, r²SCAN+U single point with density of states (24 atoms, 5×5×5 k-mesh, 10×10×10 k-mesh for the density of states, spin-polarised): 3.5 min on 16 vCPUs (Intel Xeon)."]}}